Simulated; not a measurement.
{"formula": "K2Ca3Si3O10", "space_group": "C2/c", "property": "band gap", "method": {"name": "HSE06, without phonons or spin–orbit coupling, but for the values that name the coupling", "program": "dft"}, "notes": ["Coordinates of k are in the reciprocal axes of the conventional cell."], "values": {"band_gap_eV": 6.69, "gap_type": "indirect, but nearly direct", "valence_top_at": "zone-boundary point k = (0, 1, 0)", "conduction_bottom_at": "Γ", "least_direct_gap_eV": 6.71, "least_direct_gap_at": "Γ", "band_gap_with_spin_orbit_eV": 6.69}, "structure": {"cell": {"a": 10.35, "b": 10.584, "c": 9.818, "beta": 118.19}, "sites": [["K", "8f", 0.1462, 0.124, 0.0111], ["Ca", "4e", 0, 0.1309, 0.25], ["Ca", "8f", 0.1077, 0.3812, 0.4842], ["Si", "4e", 0, 0.6596, 0.25], ["Si", "8f", 0.2168, 0.1366, 0.7094], ["O", "8f", 0.0586, 0.4157, 0.9088], ["O", "8f", 0.1169, 0.3141, 0.2237], ["O", "8f", 0.1312, 0.2461, 0.7601], ["O", "8f", 0.1431, 0.1437, 0.52], ["O", "8f", 0.1893, 0.0022, 0.7697]], "relaxed_in": "r²SCAN", "starting_structure": "a calculated one from the Materials Project"}, "ground_state": {"method": "r²SCAN", "program": "dft", "energy_above_hull_meV_per_atom": 0, "band_gap_eV": 5.69, "magnetic_order": "none"}, "notes_on_the_results": {"notes": ["Spin–orbit coupling doesn't change the gap in r²SCAN on this structure, and so is taken not to change HSE06's."], "on_the_method": {"known_error": "In our tests on 19 crystals other than halides to which it gave over 6 eV, HSE06 missed the measured gap, mostly an edge of absorption, by 0.65 eV on average, and was usually too narrow."}}, "run_times": {"this_property": ["HSE06 single point with band energies (36 atoms, 12 k-points, bands at 4 k-points): 28 s on 16 vCPUs (AMD EPYC).", "r²SCAN+SOC single point with band energies (36 atoms, 3×3×3 k-mesh, with a search for the band edges over many further k-points): 29 s on 16 vCPUs (AMD EPYC).", "Together these used 15 vCPU-minutes.", "Of these, the runs added for a study of the band edges with spin–orbit coupling (methods run: r²SCAN+SOC) used 7.7 vCPU-minutes.", "A calculation may also rest on runs that weren't added for it."]}}